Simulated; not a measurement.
{"formula": "La2CoNi3Ge4", "space_group": "P-4m2", "property": "relaxed structure and formation energy", "method": {"name": "r²SCAN", "program": "dft", "known_error": "On magnetic metals in our tests, it missed measured formation enthalpies by 0.08 eV per atom and volumes by 2% on average. Its competing phases and elements may have used any of our builds. Put on one zero, their energies agreed within 0.13 meV per atom in nine of ten, but about one magnetic run in fifty ended in another state."}, "notes": ["A learned potential took the relaxation's first steps, and DFT finished it. No distortion of lower symmetry was looked for, except any that an order of spins or orbitals brings, so the crystal may be unstable against one.", "The hull is built from a list of measured and predicted phases of these elements, in the same method. Most of those were relaxed by a learned potential and then loosely by DFT, which in a few left the potential's cell as it was.", "In our tests the cohesive energies of 22 transition metals missed by 0.4 eV per atom on average, and a compound carries its elements' errors in proportion.", "The states at the Fermi level are averaged over about 0.1 eV.", "A label such as Ni1 counts that element's sites, in the structure's order.", "Our list of phases has no other structure of this formula, so none was compared.", "r²SCAN puts the magnetic metals Cr, Fe and Co too low in energy beside many of their compounds, so one that has been made can seem unstable, most of all where that element is among its competing phases. In our tests, the formation energies of CoSb, Co₂P, Zr₂Co, HfCo₂, FeGe, FeSi and Cr₃Si lay about 0.1 to 0.2 eV per atom above measured ones, but those of Pt's alloys with Cr or Fe (CrPt₃, FePt, FePt₃ and Fe₃Pt) lay about as far below.", "r²SCAN can give a metal moments that are too large, or that the real one lacks, and can choose the wrong order."], "structure": {"cell": {"a": 4.186, "c": 9.772}, "sites": [["La", "2g", 0, 0.5, 0.2499], ["Co", "1a", 0, 0, 0], ["Ni", "1b", 0.5, 0.5, 0], ["Ni", "2g", 0, 0.5, 0.6219], ["Ge", "1c", 0.5, 0.5, 0.5], ["Ge", "1d", 0, 0, 0.5], ["Ge", "2g", 0, 0.5, 0.8749]], "relaxed_in": "r²SCAN", "before_relaxation": {"source": "a calculated one from the Alexandria database", "space_group": "P-4m2", "cell": {"a": 4.195, "c": 9.851}, "sites": [["La", "2g", 0, 0.5, 0.2505], ["Co", "1a", 0, 0, 0], ["Ni", "1b", 0.5, 0.5, 0], ["Ni", "2g", 0, 0.5, 0.6257], ["Ge", "1c", 0.5, 0.5, 0.5], ["Ge", "1d", 0, 0, 0.5], ["Ge", "2g", 0, 0.5, 0.875]]}}, "values": {"formation_energy_eV_per_atom": -0.666, "energy_above_hull_meV_per_atom": 9, "cohesive_energy_eV_per_atom": 4.87, "band_gap_eV": 0.0, "states_at_fermi_level_per_eV_per_atom": 0.56, "unenhanced_sommerfeld_coefficient_mJ_per_K2_per_mol_of_atoms": 1.32, "density_g_per_cm3": 7.79, "volume_Å3_per_atom": 17.13, "magnetic_order": "antiferromagnetic", "kind_of_order_is_decided_in_this_method": true, "net_moment_μB_per_formula_unit": 0.0, "dimensions_of_bonding": 3, "is_polar": false, "nearest_neighbours_Å": {"Ni–Ge": 2.41, "Co–Ge": 2.42, "La–Ge": 3.2}, "neighbours": {"La": "8 Ge (4 at 3.20 and 4 at 3.22 Å), 6 Ni (4 at 3.21 and 2 at 3.22 Å) and 2 Co at 3.22 Å [1 more Ge at 3.66 Å]", "Co": "4 Ge at 2.42 Å, 4 Ni at 2.96 Å and 4 La at 3.22 Å", "Ni1": "4 Ge at 2.42 Å, 4 Co at 2.96 Å and 4 La at 3.22 Å", "Ni2": "5 Ge (4 at 2.41 and 1 at 2.47 Å) and 4 La at 3.21 Å", "Ge1 and Ge2": "4 Ni at 2.41 Å, 4 Ge at 2.96 Å and 4 La at 3.22 Å", "Ge3": "2 Co at 2.42 Å, 3 Ni (2 at 2.42 and 1 at 2.47 Å) and 4 La at 3.20 Å [1 more La at 3.66 Å]"}, "shortest_distances_of_other_pairs_Å": {"Ni–Ni": 3.8}, "lowest_mixture_of_other_formulas": [{"formula": "LaNi2Ge2", "space_group": "I4/mmm", "share_of_atoms": 0.5, "formation_energy_eV_per_atom": -0.701, "structure_is_from": "the Materials Project"}, {"formula": "LaNiGe2", "space_group": "Cmcm", "share_of_atoms": 0.4, "formation_energy_eV_per_atom": -0.809, "structure_is_from": "the Materials Project"}, {"formula": "Co", "share_of_atoms": 0.1}], "energy_above_that_mixture_meV_per_atom": 9}, "notes_on_the_results": {"notes": ["The formation energy is relative to double hcp La, ferromagnetic fcc Co (lower in r²SCAN than its usual form), ferromagnetic fcc Ni and diamond Ge."]}, "run_times": {"relaxation_and_ground_state": ["The learned potential PET-OMat, first guess at the structure, which DFT may not use (10 atoms): 13 s on 4 vCPUs (AMD EPYC).", "r²SCAN single point, 5 runs (10 atoms): from 12 s (64 k-points, spin-polarised) to 34 s (512 k-points, spin-polarised, light settings) on 4 vCPUs (AMD EPYC), summing to 1.8 min.", "r²SCAN single point, 9 runs (spin-polarised): from 17 s (10 atoms, 576 k-points) to 1.9 min (40 atoms, 128 k-points, light settings) on 16 vCPUs (AMD EPYC), summing to 6.0 min.", "r²SCAN relaxation, 2 runs (spin-polarised, 5 steps): 25 s (10 atoms, 256 k-points) and 45 s (20 atoms, 128 k-points) on 16 vCPUs (AMD EPYC).", "r²SCAN single point with band energies (20 atoms, 288 k-points, bands at 88 k-points, spin-polarised): 93 s on 16 vCPUs (AMD EPYC).", "Together these used 2.5 vCPU-hours."]}}